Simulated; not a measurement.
{"formula": "Ge4Se3S", "space_group": "Pmn2_1", "property": "lattice thermal conductivity", "of": {"temperature_K": 300}, "method": {"name": "harmonic phonons by finite displacements in r²SCAN", "program": "Our DFT code for the forces and phonopy 4.13 for the interpolation, with our own scripts for the force constants and sums", "known_error": "In our tests of r²SCAN, 11 of 136 crystals with a measured structure had an imaginary mode, and in 7 crystals whose lowest mode was at 20i to 73i cm⁻¹, VASP's lay within 9 cm⁻¹ of it."}, "caution": "Some of these results are doubtful; see the notes after them.", "values": {"conductivity_W_per_m_K": null}, "structure": {"cell": {"a": 11.241, "b": 5.733, "c": 5.728}, "sites": [["Ge", "2a", 0, 0.2075, 0], ["Ge", "2a", 0, 0.7789, 0.5245], ["Ge", "4b", 0.2488, 0.7232, 0.0049], ["Se", "2a", 0, 0.2253, 0.4562], ["Se", "4b", 0.2499, 0.2704, 0.9542], ["S", "2a", 0, 0.7882, 0.9498]], "relaxed_in": "r²SCAN", "starting_structure": "a calculated one from the Alexandria database"}, "ground_state": {"method": "r²SCAN", "program": "our DFT code", "energy_above_hull_meV_per_atom": 94, "magnetic_order": "none"}, "notes_on_the_results": {"notes": ["No conductivity was calculated, since the Boltzmann equation needs every phonon to be real.", "There are imaginary modes at 4 of the 8 wavevectors that were calculated. The lowest calculated mode is 80i cm⁻¹ at Γ. It has 58% of its kinetic energy on Ge, 22% on Se and 20% on S, and moves the atoms mostly along a. S moves furthest. So the crystal would distort at 0 K, unless zero-point motion prevents it. Heat can make such a structure stable, which harmonic phonons can't show.", "The remaining notes are on the crystal's structure and ground state.", "At its size, the gap in r²SCAN is typically 20 to 40% too narrow, by our tests, and can be under half the real one."]}, "run_times": {"this_property": ["Our DFT code, r²SCAN single point, 95 runs: from 30 s (16 atoms, 64 k-points) to 8.3 min (32 atoms, 32 k-points) on 4 vCPUs, summing to 2.7 h.", "Our DFT code, r²SCAN single point, 24 runs: from 10 s (16 atoms, 64 k-points) to 1.8 min (32 atoms, 32 k-points) on 16 vCPUs, summing to 15 min.", "Our DFT code, r²SCAN DFPT permittivity and Born charges with their ground state (16 atoms, 64 k-points, 512-point k-mesh for the density and further k-points of its own for the field's response): 9.9 min on 16 vCPUs (AMD EPYC).", "phonopy, phonon spectrum and thermal properties from given force constants (16 atoms): 5 s on 4 vCPUs (Intel Xeon).", "phonopy, phonon density of states from given force constants (16 atoms): 5 s on 4 vCPUs (Intel Xeon).", "Together these used 17 vCPU-hours."]}}